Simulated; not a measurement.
{"formula": "Ga2GeBi", "space_group": "I-42d", "property": "plasma frequency and Fermi velocity", "method": {"name": "r²SCAN+rVV10", "program": "The DFT code and BoltzTraP2 26.3.1", "known_error": "In our tests on 28 metals, its plasma frequencies missed the measured ones by 13% in the median and were mostly too high, most of all in the magnets Fe and FeSn, at 1.7 and 2.6 times the measured."}, "notes": ["BoltzTraP2 interpolated the bands from 278 irreducible k-points. The sums over the Fermi surface are at 300 K, without spin–orbit coupling. The plasma frequency is Drude's, unscreened. All electrons are taken to have one mean free path λ, which isn't calculated. Correlations that make electrons heavier are left out."], "structure": {"cell": {"a": 5.992, "c": 11.919}, "sites": [["Ga", "8d", 0.2074, 0.25, 0.125], ["Ge", "4a", 0, 0, 0], ["Bi", "4b", 0, 0, 0.5]], "relaxed_in": "r²SCAN+rVV10", "starting_structure": "a calculated one from the Alexandria database"}, "values": {"plasma_frequency_eV": 4.91, "rms_fermi_velocity_1e5_m_per_s": 7.02, "resistivity_times_mean_free_path_1e-16_ohm_m2": 16.3, "lowest_plasma_frequency_eV": 4.9, "highest_plasma_frequency_eV": 4.92, "resistivity_times_mean_free_path_along_best_axis_1e-16_ohm_m2": 16.0, "resistivity_times_mean_free_path_along_worst_axis_1e-16_ohm_m2": 16.9}, "ground_state": {"method": "r²SCAN+rVV10", "program": "dft", "energy_above_hull_meV_per_atom": 72, "magnetic_order": "none"}, "notes_on_the_results": {"notes": ["The plasma frequency is 4.92 eV in the ab plane and 4.90 along c, with a root mean square of 4.91. On their own k-mesh, these sums have 0.50 states per eV and atom at the Fermi level.", "The resistivity times λ is 16.0 × 10⁻¹⁶ Ω m² in the ab plane and 16.9 along c, with a harmonic mean of 16.3.", "The remaining notes are on the crystal's structure and ground state.", "Spin–orbit coupling takes the ground state's density of states at the Fermi level from 0.52 to 0.41 per eV per atom."]}, "run_times": {"this_property": ["r²SCAN+rVV10 single point with band energies (8 atoms, 200 k-points, bands at 46 k-points): 21 s on 4 vCPUs (AMD EPYC).", "r²SCAN+rVV10 single point with band energies, 4 runs (8 atoms, 200 k-points): from 8 s (bands at 100 k-points) to 23 s (bands at 320 k-points) on 16 vCPUs (AMD EPYC), summing to 70 s.", "BoltzTraP2, band interpolation and Boltzmann transport, 3 runs (8 atoms, 6 bands): from 10 s (100 irreducible k-points) to 14 s (278 irreducible k-points) on 4 vCPUs (AMD EPYC), summing to 37 s.", "Together these used 23 vCPU-minutes."]}}